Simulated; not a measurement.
{"formula": "Li2HgI4", "space_group": "I-42m", "property": "spin–orbit splittings at the band edges", "method": {"name": "r²SCAN with spin–orbit coupling", "program": "dft", "known_error": "In our tests on 11 semiconductors with no atom heavier than tellurium, r²SCAN's split-off energies were typically 5% under the measured ones (in Carrier and Wei, arXiv:cond-mat/0403409), while its gaps are usually too narrow, and its spin splittings have had only one test against measurement (Sakano et al., arXiv:1205.3005)."}, "notes": ["The bands, and so the gap, were made self-consistent with spin–orbit coupling, with no atom moved.", "The remaining notes are on the crystal's structure and ground state.", "The gap of a halide in r²SCAN+rVV10 is typically 25 to 35% too narrow, by our tests.", "With spin–orbit coupling a gap in r²SCAN+rVV10 is usually too narrow, so it needn't be nearer the real one than the gap without."], "structure": {"cell": {"a": 6.33, "c": 12.419}, "sites": [["Li", "4d", 0, 0.5, 0.25], ["Hg", "2a", 0, 0, 0], ["I", "8i", 0.2346, 0.2346, 0.3766]], "relaxed_in": "r²SCAN+rVV10", "starting_structure": "a calculated one, made by putting other elements into a structure from the Materials Project or the Crystallography Open Database and relaxing it with the learned potential PET-OMat"}, "values": {"r²SCAN_gap_without_the_coupling_eV": 2.43, "r²SCAN_gap_with_the_coupling_eV": 2.14, "valence_top_at": "Γ", "conduction_bottom_at": "Γ", "valence_split_off_energy_eV": 0.91, "valence_spin_splitting_meV": 0, "valence_spin_splitting_coefficient_α_eV_Å": 0.1, "conduction_spin_splitting_meV": 0, "conduction_spin_splitting_coefficient_α_eV_Å": 0.17}, "ground_state": {"method": "r²SCAN+rVV10", "program": "dft", "energy_above_hull_meV_per_atom": 9, "magnetic_order": "none"}, "notes_on_the_results": {"notes": ["Without the coupling, the valence edge at Γ has three levels within 38 meV. With it, the second pair of levels there lies 34 meV lower than the first, and the third 924 meV lower. That fits one threefold level which the crystal field has split, with a split-off energy of 906 meV, though the levels' orbitals weren't examined.", "Without the coupling, the conduction edge isn't a threefold level that lies clear of the other bands, so it gets no split-off energy.", "Spins at the valence edge: the band's two branches lie within 1 meV of each other. Near Γ they part by 2αk, with a linear coefficient α of 0.10 eV Å across [0 0 1] and next to nothing along it. The spins turn the opposite way to k as k goes round the point, in Dresselhaus's pattern. Their component along any one axis makes up at most 50% of their squared length, with each direction of k weighted by its splitting squared. Rashba's pattern makes up 0% of the spins' squared length, with the same weights.", "Spins at the conduction edge: the band's two branches lie within 1 meV of each other. Near Γ they part by 2αk, with a linear coefficient α of 0.17 eV Å across [0 0 1] and next to nothing along it. The spins turn the opposite way to k as k goes round the point, in Dresselhaus's pattern. Their component along any one axis makes up at most 50% of their squared length, with each direction of k weighted by its splitting squared. Rashba's pattern makes up 0% of the spins' squared length, with the same weights."]}, "run_times": {"this_property": ["r²SCAN single point, 2 runs (7 atoms): 5 s (36 k-points) and 9 s (147 k-points) on 4 vCPUs.", "r²SCAN single point with band energies, 2 runs (7 atoms, 36 k-points): 8 s (bands at 3 k-points) and 14 s (bands at 39 k-points) on 4 vCPUs (Intel Xeon).", "r²SCAN+SOC single point with band energies (7 atoms, 36 k-points, with a search for the band edges over many further k-points): 16 s on 16 vCPUs (Intel Xeon).", "Together these used 6.7 vCPU-minutes."]}}